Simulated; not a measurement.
{"formula": "HoNiSb", "space_group": "F-43m", "property": "orbital make-up of the electronic states", "method": {"name": "r²SCAN, with Löwdin's projections of the states", "program": "our DFT code", "known_error": "In our tests on 61 crystals, our DFT code and VASP agreed within 0.05 eV on a centre and 1 point on a share nine times in ten, but another choice of orbitals often changes a share by 10 to 60% of itself, and typically moves a centre by 0.1 eV, or by 0.3 for an early metal's d and 0.7 for a metal's p."}, "notes": ["Our DFT code projects the states on free atoms' orbitals, made orthogonal by Löwdin's method, and our own script averages over energy, so counts and shares are approximate.", "A shell's centre is the mean energy of the middle 80% of its filled states, over all its element's atoms, and its marks are the means around their 10% and 90% points. Its count includes its share of the bonds, so a formally empty shell has one too.", "Energies are from the valence-band top, and states are counted down to −12 eV, or −17 for Ho 5d, Sb 5s and Sb 5p. A shell may have gaps between its marks, so its centre is a mean and needn't be a level. Weight in a distant band can pull a mark far out, and the centre too.", "The shares of the highest filled and the lowest empty state are means over any states that are degenerate with them. Those within 0.3 eV can differ, since a flatter band nearby can outweigh that state.", "The rest of the states lies in shells that aren't named, such as most elements' outer s, or in no orbital, as between the atoms. Most metals' empty p shells aren't projected on, so their neighbours' counts and shares take in part of that weight.", "The d shell of Ho is wide enough to take in part of the neighbours' states, so its weight in the filled states can be too high.", "These states are calculated without spin–orbit coupling, which would split Sb 5p.", "The remaining notes are on the crystal's structure and ground state.", "Ho is calculated as trivalent, with its 4f electrons held in the core, so their moment and levels are left out. Its PAW file is pslibrary's, regenerated with an added f projector that was set by agreement with VASP.", "The ground state's values with spin–orbit coupling are our DFT code's without it, plus the changes that VASP finds in r²SCAN, since our DFT code can't add it with our PAW files that hold 4f electrons in the core."], "caution": "The crystal's structure or ground state is in some doubt; see the notes after the results.", "values": {"filled_shells": {"Ho 5d": {"electrons_per_atom": 2.3, "centre_eV": -2.68, "lower_mark_eV": null, "upper_mark_eV": -0.8}, "Ni 3d": {"electrons_per_atom": 8.9, "centre_eV": -1.83, "lower_mark_eV": -3.1, "upper_mark_eV": -1.1}, "Sb 5s": {"electrons_per_atom": 1.5, "centre_eV": -9.99, "lower_mark_eV": -10.6, "upper_mark_eV": -7.9}, "Sb 5p": {"electrons_per_atom": 3.7, "centre_eV": -3.32, "lower_mark_eV": -5.0, "upper_mark_eV": -1.1}}, "shares_within_0.3_eV_of_the_valence_band_top_percent": {"Ho 5d": 60, "Sb 5p": 20, "Ni 3d": 13, "the rest": 7}, "shares_within_0.3_eV_of_the_conduction_band_bottom_percent": {"Ho 5d": 42, "Ni 3d": 38, "Sb 5p": 13, "the rest": 5}, "shares_of_the_highest_filled_state_percent": {"Ho 5d": 73, "Sb 5p": 15, "Ni 3d": 4, "the rest": 8}, "shares_of_the_lowest_empty_state_percent": {"Ni 3d": 45, "Ho 5d": 40, "Sb 5p": 12, "the rest": 3}}, "structure": {"cell": {"a": 6.288}, "sites": [["Ho", "4a", 0, 0, 0], ["Ni", "4c", 0.25, 0.25, 0.25], ["Sb", "4b", 0.5, 0.5, 0.5]], "relaxed_in": "r²SCAN", "starting_structure": "a measured one from the Crystallography Open Database"}, "ground_state": {"method": "r²SCAN", "program": "our DFT code", "energy_above_hull_meV_per_atom": 0, "magnetic_order_without_4f_moments": "none"}, "notes_on_the_results": {"notes": ["Part of Ho 5d lies far down, among the s bands, which pull its lower mark down to −7.5 eV, so that isn't given as a value.", "The remaining notes are on the crystal's structure and ground state.", "Learned potentials relaxed some other structures of this formula and put them higher, and DFT didn't calculate them, so one may still be lower.", "Without spin–orbit coupling, a narrow gap in r²SCAN of a compound of Sb, Te, Hg or Tl can be too wide as well as too narrow."]}, "run_times": {"this_property": ["Our DFT code, r²SCAN single point with density of states (3 atoms, 8×8×8 k-mesh, 15×15×15 k-mesh for the density of states): 12 s on 4 vCPUs (AMD EPYC)."]}}